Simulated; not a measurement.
{"formula": "MnSe2", "space_group": "Pa-3", "property": "relaxed structure and ground state", "method": {"name": "MS2", "program": "VASP 6.6.1", "in_general": "The crystal is relaxed with density functional theory in VASP, a plane-wave PAW code, using MS2, a meta-GGA functional, with spin. DFT starts from a learned potential's guess (PET-MAD or PET-OMat) where that lies near the starting structure, and from the starting structure too where the guess goes far. A few collinear magnetic orders are tried wherever a moment survives, and the relaxation keeps the starting symmetry unless such an order lowers it. All this is at 0 K, for perfectly ordered crystals, without zero-point energy, spin–orbit coupling, a Hubbard U or long-range dispersion forces. VASP gives the energies, forces and stresses, and our own optimiser moves the atoms and the cell, with the stress corrected for the finite cutoff. In our tests, runs on one structure settled in states up to 0.17 eV per atom apart, and volumes were up to 8% too small."}, "values": {"volume_Å3_per_atom": 21.38, "density_g_per_cm3": 5.51, "formation_energy_eV_per_atom": -0.463, "band_gap_eV": 0.61, "least_direct_gap_eV": 0.88, "magnetic_order": "antiferromagnetic", "net_spin_moment_μB_per_formula_unit": 0.0, "largest_atomic_spin_moment_μB": 4.26}, "structure": {"cell": {"a": 6.354}, "sites": [["Mn", "4a", 0, 0, 0], ["Se", "8c", 0.3914, 0.3914, 0.3914]], "relaxed_in": "MS2", "starting_structure": "a measured one from the Crystallography Open Database", "before_relaxation": {"space_group": "Pa-3", "cell": {"a": 6.417}, "sites": [["Mn", "4a", 0, 0, 0], ["Se", "8c", 0.393, 0.393, 0.393]]}}, "measured": ["Measured at an unlisted temperature: a = 6.417 Å (Elliott, Journal of the American Chemical Society, 1937; COD 1010097). Cells that old were often given in kX units, and so may be 0.2% too short. The relaxed volume is 2.9% smaller. In the measured cell, the relaxed fractional coordinates put every atom within 0.02 Å of its measured place."], "notes_on_the_results": {"notes": ["Relaxed MnSe₂: space group Pa-3, 12 atoms in the primitive cell, 21.38 Å³ per atom, 5.51 g/cm³", "Neighbours: Mn has 6 Se at 2.67 Å [MnSe₆ octahedron, angles 86 to 94°]. Se has 1 Se at 2.39 Å and 3 Mn at 2.67 Å.", "DFT ends in this structure from the starting structure. From a learned potential's guess it ends instead in another form, with space group Pa-3 and 17.15 Å³ per atom, which is 56 meV per atom lower. That form is ferromagnetic, with moments of up to 0.96 μB within atomic spheres.", "Written out, that form is {\"group\": \"Pa-3\", \"cell\": {\"a\": 5.904}, \"sites\": [[\"Mn\", \"4a\", 0, 0, 0], [\"Se\", \"8c\", 0.3803, 0.3803, 0.3803]]}", "Neighbours in that form: Mn has 6 Se at 2.46 Å [MnSe₆ octahedron, angles 85 to 95°]. Se has 1 Se at 2.45 Å and 3 Mn at 2.46 Å.", "What follows is of the first structure, and not of that form.", "Formation energy: −0.463 eV per atom, from antiferromagnetic distorted δ-Mn (space group I4/mmm, not its usual form) and trigonal Se (space group P3_121).", "Magnetism: antiferromagnetic, with no net moment. Spins are opposed in 2/3 of the Mn–Mn pairs at 4.49 Å and in 1/3 at 6.35 Å. The moments within atomic spheres, whose radii are about 0.4 of each atom's shortest bond and so grow with it, are Mn ±4.26 μB.", "This is the lowest state found from seven collinear starts. On the structure relaxed from parallel spins, rougher runs with fewer k-points give the states these energies in meV per Mn, by the share of Mn–Mn pairs that are opposed: this order (2/3 at 4.54 Å and 1/3 at 6.41 Å), −109; 2/3 at 4.54 Å and none at 6.41 Å, −105; half at 4.54 Å and all at 6.41 Å, −92; half at 4.54 Å and 2/3 at 6.41 Å, −90; parallel, 0. With each relaxed and with the full k-points, this state lies 117 meV per Mn below parallel spins. In the rougher runs, another order has nearly this one's energy, and a gap in MS2 that is about 0.4 eV narrower. The list leaves out further states, from −78 up. In the list, the state at 0 is a metal.", "This order shifts atoms by up to 0.02 Å, which is averaged out in the structure above. Before that averaging, Mn has 6 Se (2 at 2.65, 3 at 2.68 and 1 at 2.69 Å).", "Band gap (MS2): 0.61 eV, indirect. The least direct gap is 0.88 eV. That is in the zone of the magnetic cell, which is twice as large as the crystal's primitive cell and folds its bands."]}, "run_times": {"this_calculation": ["VASP, MS2 single point, 11 runs (12 atoms, light settings): from 3.5 min (3×3×3 k-mesh, spin-polarised) to 2.3 h (54 k-points, spin-polarised) on 4 vCPUs, summing to 3.5 h.", "VASP, MS2 single point, 25 runs (spin-polarised): from 4.1 min (12 atoms, 5×5×5 k-mesh, light settings) to 5.9 h (48 atoms, 16 k-points, light settings) on 16 vCPUs, summing to 23 h.", "The learned potential PET-OMat, finite-difference Hessian to precondition DFT's relaxation, 8 runs: from 8 s (12 atoms) to 12 s (48 atoms) on 4 vCPUs, summing to 73 s.", "VASP, MS2 relaxation, 6 runs (spin-polarised): from 11 min (12 atoms, 5×5×5 k-mesh, 3 steps) to 25 min (24 atoms, 18 k-points, 3 steps) on 16 vCPUs, summing to 88 min.", "VASP, MS2 relaxation, 2 runs (spin-polarised, 3 steps): 59 min (24 atoms, 64 k-points) and 2.4 h (48 atoms, 32 k-points) on 32 vCPUs (Intel Xeon).", "VASP, MS2 single point with band energies (24 atoms, 64 k-points, bands at 116 k-points, spin-polarised): 65 min on 32 vCPUs (AMD EPYC).", "Together these used 555 vCPU-hours."]}}